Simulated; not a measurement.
{"formula": "RbCeMnS3", "space_group": "Cmcm", "property": "electric field gradients and quadrupole couplings", "method": {"name": "r²SCAN+rVV10", "program": "dft", "known_error": "In our tests on 74 crystals, none a known magnet or with a U, 83 quadrupole couplings lay typically 10% from the measured ones, but small ones can be far off, and in four salts with nearly degenerate d orbitals Fe's Mössbauer splittings were mostly 1.6 to 3 times too large."}, "notes": ["The gradients are for atoms at rest. Vzz is the tensor's principal value of largest size. A coupling is the size of eQVzz/h, for the isotope's tabulated quadrupole moment Q (Stone, IAEA, INDC(NDS)-0833, 2021). A site's number counts its element's sites in the structure's order.", "Spin–orbit coupling is left out, which can move the gradients at and beside Ce. In our tests it moved some heavy elements' by next to nothing, and Bi's in Bi₂Se₃ by over half.", "The gradients are those of the magnetic state, whose order, uneven filling of the orbitals or slight distortion can give a site a gradient or an asymmetry that the structure's symmetry forbids. Where it makes a site's atoms differ, the largest is given. An NQR line leaves out the hyperfine field of that order, which would split it.", "The remaining notes are on the crystal's structure and ground state.", "r²SCAN leaves the 4f electron of trivalent Ce at the Fermi level, which can make an insulator a metal. A partly filled 4f shell has several states in r²SCAN, and a calculation can end in one that is up to 0.1 eV per atom above the lowest.", "Beside the open 4f shell of trivalent Ce, Eu or Yb, the gap in r²SCAN+rVV10 usually opens at the 4f levels, and was 4 to 8 times too narrow in our tests on five oxides.", "r²SCAN+rVV10 can choose the wrong magnetic order, or give one to a crystal that really has none."], "caution": "Some of these results are doubtful; see the notes after them.", "values": {"sites": {"Rb": {"Vzz_1e21_V_per_m2": -0.73, "asymmetry": 0.83, "isotope": "87Rb", "quadrupole_coupling_size_MHz": 2.36, "highest_NQR_line_MHz": 1.31}, "Ce": {"Vzz_1e21_V_per_m2": null}, "Mn": {"Vzz_1e21_V_per_m2": -3.98, "asymmetry": 0.38, "Vzz_axis": "along c", "isotope": "55Mn", "quadrupole_coupling_size_MHz": 31.7, "highest_NQR_line_MHz": 9.27}, "S1": {"Vzz_1e21_V_per_m2": 3.86, "asymmetry": 0.43, "isotope": "33S", "quadrupole_coupling_size_MHz": 6.47, "highest_NQR_line_MHz": 3.33}, "S2": {"Vzz_1e21_V_per_m2": 3.57, "asymmetry": 0.19, "isotope": "33S", "quadrupole_coupling_size_MHz": 6.0, "highest_NQR_line_MHz": 3.02}}}, "structure": {"cell": {"a": 4.171, "b": 14.301, "c": 11.089}, "sites": [["Rb", "4c", 0, 0.2592, 0.25], ["Ce", "4a", 0, 0, 0], ["Mn", "4c", 0, 0.5371, 0.25], ["S", "4c", 0, 0.9455, 0.25], ["S", "8f", 0, 0.3758, 0.5699]], "relaxed_in": "r²SCAN+rVV10", "starting_structure": "a calculated one from the Alexandria database"}, "ground_state": {"method": "r²SCAN+rVV10", "program": "dft", "energy_above_hull_meV_per_atom": 31, "magnetic_order": "antiferromagnetic"}, "notes_on_the_results": {"notes": ["In 10²¹ V/m², Vzz comes out as +8.66 (asymmetry 0.47) at Ce. That isn't given as a value, since the f shell may be partly filled, and this calculation can't be relied on for which of its orbitals are filled.", "By Löwdin's projections, Mn's d orbitals hold 5.40 electrons, and dxy + dx²−y² − (dxz + dyz)/2 − dz² is −0.03, with z along the axis of Vzz. These counts move charge from anions to cations, so they compare only between sites with like neighbours, and to about 0.03 electron. A positive imbalance makes Vzz more positive, but uneven p orbitals, which aren't counted, often outweigh it.", "Where the asymmetry is near 1, Vzz's sign and axis say little."]}, "run_times": {"this_property": ["r²SCAN+rVV10 single point with electric field gradients (24 atoms, 60 k-points, spin-polarised): 2.4 min on 16 vCPUs (Intel Xeon).", "r²SCAN+rVV10 single point (24 atoms, 60 k-points, spin-polarised): 1.9 min on 16 vCPUs (Intel Xeon).", "Together these used 69 vCPU-minutes."]}}